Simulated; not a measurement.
{"formula": "Ag5BiSe4", "space_group": "C2/m", "property": "elastic stiffness", "method": {"name": "r²SCAN, from the stresses under strains of about 1% with the atoms relaxed, at 0 K", "program": "dft", "known_error": "In our tests of r²SCAN on semiconductors and insulators without moments, the bulk modulus was typically 6% from the measured one (167 crystals), and the shear modulus 4%, mostly too high (57). The strained cells have tetrahedra with Blöchl's correction."}, "notes": ["The constants are the independent ones, in Voigt's notation, with x along a and y in the plane of a and b.", "The values leave out spin–orbit coupling.", "The remaining notes are on the crystal's structure and ground state.", "r²SCAN puts Cu's and Ag's filled d levels too high, so such a compound's gap is typically 0.6 to 1.1 eV too narrow, and can close."], "caution": "The crystal's structure or ground state is in some doubt; see the notes after the results.", "values": {"bulk_modulus_GPa": null, "shear_modulus_GPa": null, "young_modulus_GPa": null, "poisson_ratio": null, "elastically_stable": false, "elastic_constants_GPa": {"C11": 103, "C12": 38.0, "C13": 52.3, "C22": 46.8, "C23": 27.8, "C33": 65.5, "C44": 6.7, "C55": 12.0, "C66": -2.4, "C15": -1.7, "C25": -4.6, "C35": -4.3, "C46": 2.7}, "density_g_per_cm3": 7.68}, "structure": {"cell": {"a": 17.006, "b": 4.129, "c": 6.738, "beta": 103.32}, "sites": [["Ag", "2a", 0, 0, 0], ["Ag", "4i", 0.2994, 0, 0.8286], ["Ag", "4i", 0.3055, 0, 0.3998], ["Bi", "2c", 0, 0, 0.5], ["Se", "4i", 0.1494, 0, 0.8349], ["Se", "4i", 0.4367, 0, 0.7331]], "relaxed_in": "r²SCAN", "starting_structure": "a calculated one from the Alexandria database"}, "ground_state": {"method": "r²SCAN", "program": "dft", "energy_above_hull_meV_per_atom": 68, "magnetic_order": "none"}, "notes_on_the_results": {"notes": ["The crystal is mechanically unstable, and has no moduli: a strain in the proportions ε₄ = −0.3, ε₆ = 1 lowers its energy.", "The remaining notes are on the crystal's structure and ground state.", "The crystal's relaxation moved far from the starting structure."]}, "run_times": {"this_property": ["r²SCAN relaxation in a fixed cell for the elastic constants, 9 runs (10 atoms, 1,764 k-points): from 90 s (5 steps) to 5.3 min (7 steps) on 16 vCPUs (Intel Xeon), summing to 24 min.", "r²SCAN single point for the elastic constants (10 atoms, 1,764 k-points): 42 s on 16 vCPUs (Intel Xeon).", "Together these used 6.7 vCPU-hours."]}}